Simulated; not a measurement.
{"formula": "SrMg30TiO32", "space_group": "P4/mmm", "property": "Bader charges", "method": {"name": "r²SCAN+U (U = 1.4 eV on Ti), with Bader's analysis of the density", "program": "our DFT code", "known_error": "In our tests on over 100 crystals, our DFT code's and VASP's mean charges of an element differed by 0.01 e in the median, and by about 0.3 e at most, in perchlorates, where our DFT code's match a calculation with all the electrons."}, "notes": ["Sites are numbered by element in the order of the structure's list, and are given only where an element's atoms differ by 0.05 e or more.", "A Bader charge is not an oxidation state: in a salt it's usually smaller, and in an alloy it also counts how the atoms share the space.", "Our own script averages the atoms' charges, and gives any maximum of the density on a bond between two like atoms of a non-metal or metalloid to those atoms.", "The remaining notes are on the crystal's structure and ground state.", "In our tests on oxides, the gap in r²SCAN with a U missed measured ones by 0.5 eV on average, and was about as often too wide as too narrow.", "r²SCAN+U can choose the wrong magnetic order, or give one to a crystal that really has none."], "caution": "The crystal's structure or ground state is in some doubt; see the notes after the results.", "structure": {"cell": {"a": 8.507, "c": 8.526}, "sites": [["Sr", "1a", 0, 0, 0], ["Mg", "1b", 0, 0, 0.5], ["Mg", "1d", 0.5, 0.5, 0.5], ["Mg", "2e", 0, 0.5, 0.5], ["Mg", "2f", 0, 0.5, 0], ["Mg", "4j", 0.253, 0.253, 0], ["Mg", "4k", 0.2506, 0.2506, 0.5], ["Mg", "8s", 0.2553, 0, 0.2556], ["Mg", "8t", 0.2504, 0.5, 0.2519], ["Ti", "1c", 0.5, 0.5, 0], ["O", "2g", 0, 0, 0.2703], ["O", "2h", 0.5, 0.5, 0.2611], ["O", "4i", 0, 0.5, 0.2543], ["O", "4l", 0.27, 0, 0], ["O", "4m", 0.2533, 0, 0.5], ["O", "4n", 0.2482, 0.5, 0], ["O", "4o", 0.2493, 0.5, 0.5], ["O", "8r", 0.2498, 0.2498, 0.2495]], "relaxed_in": "r²SCAN+U (U = 1.4 eV on Ti)", "starting_structure": "a calculated one from the Materials Project"}, "values": {"mean_charges_e": {"Sr": 1.46, "Mg": 1.74, "Ti": 1.5, "O": -1.73}, "charges_of_unlike_sites_e": {"O1": -1.69, "O2": -1.72, "O3": -1.74, "O4": -1.69, "O5": -1.74, "O6": -1.7, "O7": -1.74, "O8": -1.75}, "mean_basin_volumes_Å3": {"Sr": 13.1, "Mg": 4.5, "Ti": 9.6, "O": 14.3}}, "ground_state": {"method": "r²SCAN+U", "program": "our DFT code", "energy_above_hull_meV_per_atom": 62, "magnetic_order": "ferromagnetic", "kind_of_order_is_decided_in_this_method": false}, "notes_on_the_results": {"notes": ["The remaining notes are on the crystal's structure and ground state.", "The lowest calculated mixture of competing phases rests on the fitted energy of Ti, with which that metal's compounds are usually off by 0.1 eV for each of its atoms, and seldom by over 0.3. Alloys and other metal-rich compounds of Ti are left out in r²SCAN+U, and one of them might lower the mixture.", "The magnetic order is undecided, since the lowest states are too close to rank with confidence. The spins lie 8.5 Å or more apart and hardly couple, so they would be paramagnetic at all but the lowest temperatures."]}, "run_times": {"this_property": ["Our DFT code, r²SCAN+U single point with Bader charges (64 atoms, 72 k-points, spin-polarised): 1.8 min on 16 vCPUs (Intel Xeon)."]}}